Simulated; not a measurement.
{"formula": "K2Pd3NpS6", "space_group": "Fmmm", "property": "electric field gradients and quadrupole couplings", "method": {"name": "r²SCAN", "program": "dft", "known_error": "In our tests on 74 crystals, none a known magnet or with a U, 83 quadrupole couplings lay typically 10% from the measured ones, but small ones can be far off, and in four salts with nearly degenerate d orbitals Fe's Mössbauer splittings were mostly 1.6 to 3 times too large."}, "notes": ["The gradients are for atoms at rest. Vzz is the tensor's principal value of largest size. A coupling is the size of eQVzz/h, for the isotope's tabulated quadrupole moment Q (Stone, IAEA, INDC(NDS)-0833, 2021). A site's number counts its element's sites in the structure's order.", "Spin–orbit coupling is left out, which can move the gradients at and beside Np. In our tests it moved some heavy elements' by next to nothing, and Bi's in Bi₂Se₃ by over half.", "The gradients are those of the magnetic state, whose order, uneven filling of the orbitals or slight distortion can give a site a gradient or an asymmetry that the structure's symmetry forbids. Where it makes a site's atoms differ, the largest is given. An NQR line leaves out the hyperfine field of that order, which would split it.", "The remaining notes are on the crystal's structure and ground state.", "A partly filled 5f shell has several states in r²SCAN, and a calculation can end in one that is up to 0.1 eV per atom above the lowest, with another gap and another ranking of the magnetic orders.", "The ground state's moments on neptunium are the spins alone, without the orbital moments that spin–orbit coupling brings. The real moments on neptunium, and their order, may be quite different, or they may vanish.", "r²SCAN puts the filled 5f levels of neptunium too high and the empty ones too low, so the real gap may be much wider than r²SCAN's.", "r²SCAN can choose the wrong magnetic order, or give one to a crystal that really has none."], "caution": "Some of these results are doubtful; see the notes after them.", "structure": {"cell": {"a": 9.733, "b": 14.165, "c": 16.772}, "sites": [["K", "8f", 0.25, 0.25, 0.25], ["K", "8h", 0, 0.2071, 0], ["Pd", "8g", 0.3281, 0, 0], ["Pd", "16n", 0.1619, 0, 0.1562], ["Np", "8i", 0, 0, 0.3277], ["S", "16m", 0, 0.1155, 0.1961], ["S", "32p", 0.1881, 0.1136, 0.3986]], "relaxed_in": "r²SCAN", "starting_structure": "a guess, made by putting other elements into another crystal's structure, and relaxing or resizing it with learned potentials"}, "values": {"sites": {"K1": {"Vzz_1e21_V_per_m2": -0.23, "asymmetry": 0.39, "Vzz_axis": "along c", "isotope": "39K", "quadrupole_coupling_size_MHz": 0.332, "highest_NQR_line_MHz": 0.17}, "K2": {"Vzz_1e21_V_per_m2": 0.67, "asymmetry": 0.59, "Vzz_axis": "along b", "isotope": "39K", "quadrupole_coupling_size_MHz": 0.975, "highest_NQR_line_MHz": 0.515}, "Pd1": {"Vzz_1e21_V_per_m2": null}, "Pd2": {"Vzz_1e21_V_per_m2": null}, "Np": {"Vzz_1e21_V_per_m2": null}, "S1": {"Vzz_1e21_V_per_m2": -10.5, "asymmetry": 0.09, "isotope": "33S", "quadrupole_coupling_size_MHz": 17.6, "highest_NQR_line_MHz": 8.81}, "S2": {"Vzz_1e21_V_per_m2": -11.1, "asymmetry": 0.1, "isotope": "33S", "quadrupole_coupling_size_MHz": 18.6, "highest_NQR_line_MHz": 9.29}}}, "ground_state": {"method": "r²SCAN", "program": "dft", "energy_above_hull_meV_per_atom": 0, "magnetic_order": "antiferromagnetic"}, "notes_on_the_results": {"notes": ["In 10²¹ V/m², Vzz comes out as −3.81 (asymmetry 0.78) at Pd1 and +2.89 (asymmetry 0.91) at Pd2. That isn't given as a value, since it's what is left of large parts that cancel, on which our codes have disagreed.", "In 10²¹ V/m², Vzz comes out as −15.2 (asymmetry 0.05) at Np. That isn't given as a value, since the f shell may be partly filled, and this calculation can't be relied on for which of its orbitals are filled.", "Where the asymmetry is near 1, Vzz's sign and axis say little."]}, "run_times": {"this_property": ["r²SCAN single point with electric field gradients (24 atoms, 72 k-points, spin-polarised): 2.1 min on 16 vCPUs (Intel Xeon)."]}}